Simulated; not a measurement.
{"formula": "Mn3Si", "space_group": "Fm-3m", "property": "magnetocrystalline anisotropy and orbital moments", "method": {"name": "r²SCAN with spin–orbit coupling, by second variation with a local stand-in for r²SCAN's exchange–correlation kernel in the spins' response", "program": "dft", "known_error": "We haven't tested its orbital moments against measurements."}, "notes": ["Orbital moments are means over a site's atoms, within atomic spheres, in second variation, and positive where parallel to the atom's spin.", "The finest k-mesh has 1,024 points, with 38 empty bands and a smearing of 0.1 eV.", "The remaining notes are on the crystal's structure and ground state.", "A real form can lie above another if it is made at high pressure or temperature. DFT can also misrank two forms, as r²SCAN puts rutile above anatase, and hcp Co above bcc.", "r²SCAN can give a metal moments that are too large, or that the real one lacks, and can choose the wrong order.", "r²SCAN's large moments on Mn made several metals' volumes over 5% too large in our tests."], "caution": "The crystal's structure or ground state is in some doubt; see the notes after the results.", "structure": {"cell": {"a": 5.645}, "sites": [["Mn", "4a", 0, 0, 0], ["Mn", "8c", 0.25, 0.25, 0.25], ["Si", "4b", 0.5, 0.5, 0.5]], "relaxed_in": "r²SCAN", "starting_structure": "a measured one from the Crystallography Open Database"}, "values": {"anisotropy_constant_MJ_per_m3": null, "spin_magnetisation_T": 0.26, "orbital_moments_μB": {"spins along a": {"Mn1": 0.005, "Mn2": 0.017}}}, "ground_state": {"method": "r²SCAN", "program": "dft", "energy_above_hull_meV_per_atom": 80, "magnetic_order": "ferrimagnetic"}, "notes_on_the_results": {"notes": ["In the calculated order, spins are opposed in all of the Mn1–Mn2 pairs at 2.44 Å and in none of the Mn2–Mn2 pairs at 2.82 Å. An element's sites are numbered as they come in the structure. The real crystal's pattern can be another.", "Spin–orbit coupling is added to the collinear state by second variation. In r²SCAN the spin moments within atomic spheres are Mn1 3.08, Mn2 −1.09, Si 0.07 μB.", "The crystal and its order are cubic, so to second order in the coupling no direction is favoured. The fourth-order constant that is left isn't calculated. In a metal it is usually some hundredths of a MJ/m³, but can be much more where an atom has a large orbital moment.", "The remaining notes are on the crystal's structure and ground state.", "The crystal lies 80 meV per atom above another structure of this formula, one from our own calculations in space group I4/mmm."]}, "run_times": {"this_property": ["r²SCAN single point with force-theorem magnetic anisotropy (4 atoms, 1,024 k-points, spin-polarised): 7 s on 4 vCPUs (AMD EPYC)."]}}